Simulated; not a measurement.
{"formula": "LuCo3", "space_group": "R-3m", "property": "relaxed structure and ground state", "method": {"name": "BEEF-vdW", "program": "VASP 6.6.1", "in_general": "The crystal is relaxed with density functional theory in VASP, a plane-wave PAW code, using BEEF-vdW, a nonlocal van der Waals functional that was trained on molecules, solids and surfaces, with spin. DFT starts from a learned potential's guess (PET-MAD or PET-OMat) where that lies near the starting structure, and from the starting structure too where the guess goes far. A few collinear magnetic orders are tried wherever a moment survives, and the relaxation keeps the starting symmetry unless such an order lowers it. All this is at 0 K, for perfectly ordered crystals, without zero-point energy, spin–orbit coupling or a Hubbard U. VASP gives the energies, forces and stresses, and our own optimiser moves the atoms and the cell, with the stress corrected for the finite cutoff."}, "values": {"volume_Å3_per_atom": 14.34, "density_g_per_cm3": 10.18, "formation_energy_eV_per_atom": -0.202, "band_gap_eV": 0.0, "magnetic_order": "ferromagnetic", "net_spin_moment_μB_per_formula_unit": 3.79, "largest_atomic_spin_moment_μB": 1.61}, "structure": {"cell": {"a": 4.968, "c": 24.157}, "sites": [["Lu", "3a", 0, 0, 0], ["Lu", "6c", 0, 0, 0.1401], ["Co", "3b", 0, 0, 0.5], ["Co", "6c", 0, 0, 0.3351], ["Co", "18h", 0.1645, 0.8355, 0.2512]], "relaxed_in": "BEEF-vdW", "starting_structure": "a calculated one from the Materials Project", "before_relaxation": {"space_group": "R-3m", "cell": {"a": 4.92, "c": 24.166}, "sites": [["Lu", "3a", 0, 0, 0], ["Lu", "6c", 0, 0, 0.1397], ["Co", "3b", 0, 0, 0.5], ["Co", "6c", 0, 0, 0.3346], ["Co", "18h", 0.1652, 0.8348, 0.2514]]}}, "notes_on_the_results": {"notes": ["Relaxed LuCo₃: space group R-3m, 12 atoms in the primitive cell, 14.34 Å³ per atom, 10.18 g/cm³", "Neighbours: Lu1 has 18 Co (6 at 2.87 and 12 at 3.18 Å) and 2 Lu at 3.38 Å. Lu2 has 12 Co (6 at 2.85, 3 at 2.94 and 3 at 3.03 Å) and 4 Lu (3 at 3.14 and 1 at 3.38 Å). Co1 has 6 Co at 2.51 Å and 6 Lu at 2.94 Å [icosahedron]. Co2 has 9 Co (3 at 2.43, 3 at 2.47 and 3 at 2.87 Å) and 3 Lu at 2.87 Å. Co3 has 7 Co at 2.43 to 2.52 Å and 5 Lu (2 at 2.85, 1 at 3.03 and 2 at 3.18 Å) [icosahedron].", "Formation energy: −0.202 eV per atom, from hcp Lu (space group P6_3/mmc) and ferromagnetic hcp Co (space group P6_3/mmc).", "Magnetism: ferromagnetic, with a net moment of 3.79 μB per formula unit (μ₀M = 0.771 T). The moments within atomic spheres, whose radii are about 0.4 of each atom's shortest bond and so grow with it, are Lu1 −0.16, Lu2 −0.20, Co1 1.42, Co2 1.61, Co3 1.46 μB.", "This is the lowest state found from 13 collinear starts (one more did not converge). On the structure relaxed from parallel spins, rougher runs with fewer k-points give the states these energies in meV per Co, by the share of pairs that are opposed: parallel, 0; none of Co2–Co3 at 2.43 Å, none of Co3–Co3 at 2.45 Å and all of Co2–Co3 at 2.47 Å, +61; half of Co2–Co3 at 2.43 Å, none of Co3–Co3 at 2.45 Å and half of Co2–Co3 at 2.47 Å, +74; all of Co2–Co3 at 2.43 Å, none of Co3–Co3 at 2.45 Å and none of Co2–Co3 at 2.47 Å, +77. With each relaxed and with the full k-points, the best other state lies 58 meV per Co higher. The list leaves out further states, from +83 up.", "Band gap (BEEF-vdW): none, so it is a metal. The density of states at the Fermi level, averaged over about 0.1 eV, is 1.26 per eV per atom. Its spin polarisation is 75%, in favour of the minority spin."]}, "run_times": {"this_calculation": ["VASP, BEEF-vdW single point, 12 runs (12 atoms): from 93 s (32 k-points, spin-polarised, light settings) to 3.0 h (196 k-points, spin-polarised, light settings) on 16 vCPUs, summing to 14 h.", "VASP, BEEF-vdW single point, 6 runs (24 atoms, spin-polarised): from 12 min (98 k-points, light settings) to 2.8 h (100 k-points, light settings) on 32 vCPUs, summing to 4.5 h.", "The learned potential PET-OMat, finite-difference Hessian to precondition DFT's relaxation, 4 runs: from 11 s (12 atoms) to 12 s (24 atoms) on 4 vCPUs (AMD EPYC), summing to 47 s.", "VASP, BEEF-vdW relaxation (12 atoms, 108 k-points, spin-polarised, 4 steps): 15 min on 16 vCPUs (Intel Xeon).", "VASP, BEEF-vdW relaxation, 3 runs (24 atoms, spin-polarised): from 62 min (100 k-points, 4 steps) to 89 min (54 k-points, 6 steps) on 32 vCPUs, summing to 3.7 h.", "VASP, BEEF-vdW single point, with its SCF unconverged, 2 runs (24 atoms, 98 k-points, spin-polarised, light settings): 2.6 to 3.9 h each on 32 vCPUs (AMD EPYC).", "VASP, check of an input that wasn't run, unfinished: 2 s on 32 vCPUs (AMD EPYC).", "VASP, BEEF-vdW single point with band energies (12 atoms, 256 k-points, bands at 88 k-points, spin-polarised): 25 min on 16 vCPUs (AMD EPYC).", "Together these used 702 vCPU-hours."]}}